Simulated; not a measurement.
{"formula": "Y7Co6Al7", "space_group": "P4/mbm", "property": "relaxed structure and formation energy", "method": {"name": "r²SCAN", "program": "dft", "known_error": "On magnetic metals in our tests, it missed measured formation enthalpies by 0.08 eV per atom and volumes by 2% on average. Its competing phases and elements may have used any of our builds. Put on one zero, their energies agreed within 0.13 meV per atom in nine of ten, but about one magnetic run in fifty ended in another state."}, "notes": ["A learned potential took the relaxation's first steps, and DFT finished it. No distortion of lower symmetry was looked for, except any that an order of spins or orbitals brings, so the crystal may be unstable against one.", "The hull is built from a list of measured and predicted phases of these elements, in the same method. Most of those were relaxed by a learned potential and then loosely by DFT, which in a few left the potential's cell as it was.", "In our tests the cohesive energies of 22 transition metals missed by 0.4 eV per atom on average, and a compound carries its elements' errors in proportion.", "The states at the Fermi level are averaged over about 0.1 eV.", "A label such as Y1 counts that element's sites, in the structure's order.", "The formation energy is relative to hcp Y (ferromagnetic in r²SCAN, unlike the real metal; the moments lower that metal by about 40 meV per Y atom), ferromagnetic fcc Co (lower in r²SCAN than its usual form) and fcc Al.", "Our list of phases has no other structure of this formula, so none was compared.", "r²SCAN puts the magnetic metals Cr, Fe and Co too low in energy beside many of their compounds, so one that has been made can seem unstable, most of all where that element is among its competing phases. In our tests, the formation energies of CoSb, Co₂P, Zr₂Co, HfCo₂, FeGe, FeSi and Cr₃Si lay about 0.1 to 0.2 eV per atom above measured ones, but those of Pt's alloys with Cr or Fe (CrPt₃, FePt, FePt₃ and Fe₃Pt) lay about as far below.", "r²SCAN can give a metal moments that are too large, or that the real one lacks, and can choose the wrong order."], "caution": "Some of these results are doubtful; see the notes after them.", "values": {"formation_energy_eV_per_atom": -0.398, "energy_above_hull_meV_per_atom": 0, "cohesive_energy_eV_per_atom": 4.52, "band_gap_eV": 0.0, "states_at_fermi_level_per_eV_per_atom": 0.48, "unenhanced_sommerfeld_coefficient_mJ_per_K2_per_mol_of_atoms": 1.13, "density_g_per_cm3": 5.18, "volume_Å3_per_atom": 18.65, "magnetic_order": "ferrimagnetic", "kind_of_order_is_decided_in_this_method": false, "net_moment_μB_per_formula_unit": 1.49, "dimensions_of_bonding": 3, "is_polar": false, "nearest_neighbours_Å": {"Co–Co": 2.28, "Co–Al": 2.49, "Y–Co": 2.63, "Y–Al": 2.96}, "neighbours": {"Y1": "8 Al at 3.06 Å and 4 Y at 3.58 Å", "Y2": "6 Co (2 at 2.88 and 4 at 2.94 Å), 5 Al (1 at 2.96, 2 at 3.14 and 2 at 3.25 Å) and 4 Y at 3.47 Å", "Y3": "4 Co (1 at 2.63, 1 at 2.90 and 2 at 3.04 Å), 7 Al at 3.06 to 3.28 Å and 4 Y (2 at 3.47, 1 at 3.58 and 1 at 3.64 Å)", "Co1": "3 Al (2 at 2.50 and 1 at 2.63 Å), 1 Co at 2.83 Å and 6 Y (2 at 2.88 and 4 at 3.04 Å)", "Co2": "1 Co at 2.28 Å, 4 Al (2 at 2.49 and 2 at 2.65 Å) and 4 Y (1 at 2.63, 1 at 2.90 and 2 at 2.94 Å)", "Al1": "4 Co at 2.50 Å and 8 Y at 3.25 Å [icosahedron]", "Al2": "5 Co (1 at 2.63 and 4 at 2.65 Å), 2 Al at 2.76 Å and 5 Y (1 at 2.96 and 4 at 3.06 Å)", "Al3": "2 Co at 2.49 Å (112° apart), 3 Al (1 at 2.76 and 2 at 3.19 Å) and 7 Y at 3.06 to 3.28 Å"}, "lowest_mixture_of_other_formulas": [{"formula": "Y8CoAl3", "space_group": "P6_3mc", "share_of_atoms": 0.506, "formation_energy_eV_per_atom": -0.295, "structure_is_by_analogy": true}, {"formula": "CoAl", "space_group": "Pm-3m", "share_of_atoms": 0.447, "formation_energy_eV_per_atom": -0.537, "structure_is_from": "the Materials Project"}, {"formula": "Y3Co8", "space_group": "Im-3m", "share_of_atoms": 0.047, "formation_energy_eV_per_atom": -0.14, "structure_is_by_analogy": true}], "energy_above_that_mixture_meV_per_atom": -2}, "structure": {"cell": {"a": 13.441, "c": 4.13}, "sites": [["Y", "2a", 0, 0, 0], ["Y", "4h", 0.1317, 0.6317, 0.5], ["Y", "8i", 0.0462, 0.2623, 0], ["Co", "4h", 0.4255, 0.9255, 0.5], ["Co", "8i", 0.1644, 0.7842, 0], ["Al", "2d", 0, 0.5, 0], ["Al", "4h", 0.2873, 0.7873, 0.5], ["Al", "8j", 0.0958, 0.8624, 0.5]], "relaxed_in": "r²SCAN", "before_relaxation": {"source": "a guess, made by putting other elements into another crystal's structure, and relaxing or resizing it with learned potentials", "space_group": "P4/mbm", "cell": {"a": 13.474, "c": 4.092}, "sites": [["Y", "2a", 0, 0, 0], ["Y", "4h", 0.1308, 0.6308, 0.5], ["Y", "8i", 0.047, 0.263, 0], ["Co", "4h", 0.4272, 0.9272, 0.5], ["Co", "8i", 0.1611, 0.7842, 0], ["Al", "2d", 0, 0.5, 0], ["Al", "4h", 0.2862, 0.7862, 0.5], ["Al", "8j", 0.0956, 0.8608, 0.5]]}}, "notes_on_the_results": {"notes": ["The relaxed crystal is itself among the listed phases, one built by analogy with a form of Sm₇Co₆Al₇.", "The magnetic order is undecided, since the lowest states are too close to rank with confidence.", "In its magnetic order, a distortion shifts atoms by up to 0.01 Å, which is averaged out in the structure that is given."]}, "run_times": {"relaxation_and_ground_state": ["The learned potential PET-OMat, first guess at the structure, which DFT may not use (40 atoms): 13 s on 4 vCPUs (AMD EPYC).", "r²SCAN single point, 2 runs (40 atoms, 12 k-points, spin-polarised): 63 to 94 s each on 4 vCPUs (Intel Xeon).", "r²SCAN single point, 59 runs: from 16 s (40 atoms, 81 k-points, light settings) to 17 min (80 atoms, 96 k-points, spin-polarised) on 16 vCPUs, summing to 3.1 h.", "r²SCAN relaxation, 5 runs (spin-polarised): from 2.2 min (40 atoms, 81 k-points, 5 steps) to 5.8 min (80 atoms, 24 k-points, 5 steps) on 16 vCPUs (Intel Xeon), summing to 18 min.", "r²SCAN single point, 6 runs (80 atoms, 24 k-points, spin-polarised, light settings): 3.3 to 23 min each on 16 vCPUs (Intel Xeon), summing to 77 min.", "r²SCAN single point with band energies (80 atoms, 96 k-points, bands at 55 k-points, spin-polarised): 15 min on 16 vCPUs (Intel Xeon).", "Together these used 79 vCPU-hours."]}}